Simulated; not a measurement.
{"formula": "CsErSiS4", "space_group": "P2_12_12_1", "property": "second-order optical susceptibility", "method": {"name": "r²SCAN perturbation theory to third order, for the electrons at low frequency with the ions held, on the structure from r²SCAN+rVV10", "program": "Our DFT code, with our own scripts for the figures over directions", "known_error": "In our tests on 17 crystals with gaps over 1.5 eV in r²SCAN, a main entry was typically 15% from the one measured with infrared light and at worst 3 times it, in NaNO₂, and small entries were far rougher."}, "notes": ["The response has local fields but no excitons, and keeps r²SCAN's own gap, which is about 3.4 eV on its k-mesh, though a mesh can miss the band edges.", "d is half of χ⁽²⁾, in Voigt's notation with x, y and z along a, b and c. Symmetry, and Kleinman's at low frequency, gives the entries that aren't listed, and all change sign in the inverted crystal.", "A powder's d is Kurtz and Perry's root mean square over orientations, which ignores phase matching. The largest d is a size, without its sign.", "The tests that give the known error had no compound of Er.", "The remaining notes are on the crystal's structure and ground state.", "Er is calculated as trivalent, with its 4f electrons held in the core, so their moment and levels are left out. Its PAW file is pslibrary's, regenerated with an added f projector that was set by agreement with VASP.", "The gap in r²SCAN+rVV10 is usually too narrow, but the 4f levels that are left out, above all Pr's and Tb's, can really lie inside a wide gap, and make the real one narrower still."], "values": {"powder_d_pm_per_V": 0.59, "largest_d_with_pump_and_harmonic_polarised_alike_pm_per_V": 0.81, "light_polarised_for_that_d": "at θ = 55° from z and φ = 45° from x", "d_pm_per_V": {"d14": -0.7}, "refractive_indices_for_light_polarised": {"along a": 2.159, "along b": 2.119, "along c": 1.953}, "miller_ratio_pm_per_V": 0.016}, "structure": {"cell": {"a": 6.267, "b": 6.633, "c": 17.537}, "sites": [["Cs", "4a", 0.001, 0.0102, 0.0309], ["Er", "4a", 0.2078, 0.5186, 0.7281], ["Si", "4a", 0.2098, 0.0205, 0.3324], ["S", "4a", 0.0571, 0.5155, 0.0955], ["S", "4a", 0.0641, 0.7465, 0.8528], ["S", "4a", 0.1021, 0.2459, 0.8437], ["S", "4a", 0.1055, 0.0769, 0.2196]], "relaxed_in": "r²SCAN+rVV10", "starting_structure": "a measured one from the Crystallography Open Database"}, "ground_state": {"method": "r²SCAN+rVV10", "program": "our DFT code", "energy_above_hull_meV_per_atom": 0, "magnetic_order_without_4f_moments": "none"}, "notes_on_the_results": {"notes": ["Miller's ratio is the powder's d over the cube of the mean linear susceptibility. The run bounds its own numerical error at 0.02 pm/V in an entry of d."]}, "run_times": {"this_property": ["Our DFT code, r²SCAN DFPT Raman tensors and χ⁽²⁾ with their ground state (28 atoms, 9 k-points, 72-point k-mesh for the field's response in a reduced basis): 43 min on 16 vCPUs (Intel Xeon)."]}}